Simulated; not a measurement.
{"formula": "K2AgCl4", "space_group": "P4/mmm", "property": "magnetic ground state among collinear orders", "method": {"name": "r²SCAN+rVV10", "program": "dft", "known_error": "On insulators without a U in our tests, it told rightly whether a magnet has a net moment or is an antiferromagnet in 124 of 135, missed measured ordered moments by 0.4 μB on average, and gave an order to 9 of 22 that really have none. Its competing phases and elements may have used any of our builds. Put on one zero, their energies agreed within 0.13 meV per atom in nine of ten, but about one magnetic run in fifty ended in another state."}, "notes": ["The moments are spins alone, and a site's is that within a sphere whose radius is about 0.4 of its atom's shortest bond.", "Without a U, the gap in r²SCAN+rVV10 of a compound with moments on an open d shell can be several times too narrow."], "caution": "Some of these results are doubtful; see the notes after them.", "structure": {"cell": {"a": 7.179, "c": 3.942}, "sites": [["K", "2e", 0, 0.5, 0.5], ["Ag", "1a", 0, 0, 0], ["Cl", "4j", 0.2397, 0.2397, 0]], "relaxed_in": "r²SCAN+rVV10", "starting_structure": "a calculated one, made by putting other elements into a structure from the Materials Project or the Crystallography Open Database and relaxing it with the learned potential PET-OMat"}, "values": {"magnetic_order": "antiferromagnetic", "kind_of_order_is_decided_in_this_method": true, "net_moment_μB_per_formula_unit": 0.0, "site_moments_μB": {"Ag": [0.34, -0.34], "Cl": [0.12, -0.12]}, "list_of_orders": [{"order": "the ground state's order (spins opposed in all of the Ag–Ag pairs at 3.94 Å and all at 7.18 Å)", "energy_meV_per_magnetic_atom": -36}, {"order": "spins opposed in none of the Ag–Ag pairs at 3.94 Å and all at 7.18 Å", "energy_meV_per_magnetic_atom": -34}, {"order": "spins opposed in all of the Ag–Ag pairs at 3.94 Å and half at 7.18 Å", "energy_meV_per_magnetic_atom": -19.4}, {"order": "spins opposed in none of the Ag–Ag pairs at 3.94 Å and half at 7.18 Å", "energy_meV_per_magnetic_atom": -18.0}, {"order": "parallel spins", "energy_meV_per_magnetic_atom": 0}]}, "ground_state": {"method": "r²SCAN+rVV10", "program": "dft", "energy_above_hull_meV_per_atom": 33}, "notes_on_the_results": {"notes": ["By their coarse meshes of k-points, the list's energies can be several meV off.", "Spins are opposed in all of the Ag–Ag pairs at 3.94 Å. The spins form alternating (111) layers, 3.1 Å apart.", "This is the lowest state found from seven collinear starts. The list's distances and energies, per Ag, are from rougher runs with fewer k-points, on the structure relaxed from parallel spins. With the full k-points, and relaxed only where that promised a gain, this state lies 36 meV per Ag below parallel spins. Relaxing this order promised next to no gain, so its structure is the one to which the parallel start relaxed. The list leaves out further states, from −1.1 up. In the list, the state at 0 is a metal."]}}